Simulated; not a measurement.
{"formula": "VMnFe6", "space_group": "Pm-3", "property": "band gap", "method": {"name": "HSE06, without phonons or spin–orbit coupling", "program": "dft", "known_error": "In our tests HSE06 closed several narrow gaps, of up to 0.3 eV, and an optical one of 0.75 eV. A zero can also be false where the real crystal has a lower symmetry."}, "notes": ["The remaining notes are on the crystal's structure and ground state.", "r²SCAN puts the magnetic metals Cr, Fe and Co too low in energy beside many of their compounds, so one that has been made can seem unstable, most of all where that element is among its competing phases.", "r²SCAN can give a metal moments that are too large, or that the real one lacks, and can choose the wrong order."], "structure": {"cell": {"a": 4.608}, "sites": [["V", "1a", 0, 0, 0], ["Mn", "1b", 0.5, 0.5, 0.5], ["Fe", "6f", 0.2509, 0, 0.5]], "relaxed_in": "r²SCAN", "starting_structure": "a calculated one from the Alexandria database"}, "values": {"band_gap_eV": 0.0}, "ground_state": {"method": "r²SCAN", "program": "dft", "energy_above_hull_meV_per_atom": 118, "band_gap_eV": 0.0, "magnetic_order": "ferrimagnetic"}, "notes_on_the_results": {"notes": ["Neither spin has a gap at the Fermi level in HSE06."]}, "run_times": {"this_property": ["HSE06 single point with band energies (8 atoms, 128 k-points, bands at 6 k-points, spin-polarised): 25 s on 16 vCPUs (AMD EPYC).", "HSE06 single point (8 atoms, 128 k-points, spin-polarised): 25 s on 16 vCPUs (AMD EPYC).", "Together these used 13 vCPU-minutes."]}}